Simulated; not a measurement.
{"formula": "SrFe5As3", "space_group": "Cmcm", "property": "magnetic ground state among collinear orders", "method": {"name": "r²SCAN", "program": "dft", "known_error": "On metals of V to Ni other than oxides and halides in our tests, it told rightly whether a magnet has a net moment or is an antiferromagnet in 82 of 96, made strong magnets' net moments 14% too large on average, and gave moments to 13 of 22 that have no magnetic order. Its competing phases and elements may have used any of our builds. Put on one zero, their energies agreed within 0.13 meV per atom in nine of ten, but about one magnetic run in fifty ended in another state."}, "notes": ["The moments are spins alone, and a site's is that within a sphere whose radius is about 0.4 of its atom's shortest bond.", "A label such as Fe1 counts that element's sites, in the structure's order.", "r²SCAN puts the magnetic metals Cr, Fe and Co too low in energy beside many of their compounds, so one that has been made can seem unstable, most of all where that element is among its competing phases.", "Plain r²SCAN's moments in the antiferromagnetic metals that we tested were about right where the measured ones are large, but 1 to 2 μB too high where those are about 2 μB or less. Plain r²SCAN also gives moments, small or large, to many metals that have no magnetic order."], "caution": "Some of these results are doubtful; see the notes after them.", "values": {"magnetic_order": "antiferromagnetic", "kind_of_order_is_decided_in_this_method": true, "net_moment_μB_per_formula_unit": 0.0, "site_moments_μB": {"Fe1": [2.88, -2.88], "Fe2": [2.79, -2.79], "Fe3": [2.88, -2.88]}, "list_of_orders": [{"order": "the ground state's order (spins opposed in none of the Fe1–Fe2 pairs at 2.44 Å, none of the Fe2–Fe3 pairs at 2.56 Å, all of the Fe3–Fe3 pairs at 2.94 Å and all of the Fe2–Fe2 pairs at 3.02 Å)", "energy_meV_per_magnetic_atom": -29}, {"order": "spins opposed in none of the Fe1–Fe2 pairs at 2.44 Å, none of the Fe2–Fe3 pairs at 2.56 Å, none of the Fe3–Fe3 pairs at 2.94 Å and all of the Fe2–Fe2 pairs at 3.02 Å", "energy_meV_per_magnetic_atom": -24}, {"order": "spins opposed in none of the Fe1–Fe2 pairs at 2.44 Å, none of the Fe2–Fe3 pairs at 2.56 Å, all of the Fe3–Fe3 pairs at 2.94 Å and none of the Fe2–Fe2 pairs at 3.02 Å", "energy_meV_per_magnetic_atom": -2.7}, {"order": "parallel spins", "energy_meV_per_magnetic_atom": 0}, {"order": "spins opposed in all of the Fe1–Fe2 pairs at 2.44 Å, none of the Fe2–Fe3 pairs at 2.56 Å, none of the Fe3–Fe3 pairs at 2.94 Å and none of the Fe2–Fe2 pairs at 3.02 Å", "energy_meV_per_magnetic_atom": 128}]}, "structure": {"cell": {"a": 3.76, "b": 12.524, "c": 12.72}, "sites": [["Sr", "4c", 0, 0.1618, 0.25], ["Fe", "4a", 0, 0, 0], ["Fe", "8f", 0, 0.1832, 0.5658], ["Fe", "8f", 0, 0.4368, 0.1343], ["As", "4c", 0, 0.8811, 0.25], ["As", "8f", 0, 0.3759, 0.5576]], "relaxed_in": "r²SCAN", "starting_structure": "a calculated one from the Open Quantum Materials Database"}, "ground_state": {"method": "r²SCAN", "program": "dft", "energy_above_hull_meV_per_atom": 62}, "notes_on_the_results": {"notes": ["By their coarse meshes of k-points, the list's energies can be several meV off.", "Spins are parallel out to 2.66 Å, and opposed in all of the Fe3–Fe3 pairs at 2.94 Å and in all of the Fe2–Fe2 pairs at 3.02 Å.", "This is the lowest state found from 39 collinear starts. The list's distances and energies, per Fe, are from rougher runs with fewer k-points, on one structure close to the final one. With the two compared states relaxed and with the full k-points, this state lies 14.1 meV per Fe below parallel spins. The list leaves out further states, from +36 up."]}}